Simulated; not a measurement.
{"film": "amorphous In–Si oxide (In:Si = 5:1)", "defect": "a proton", "series": "Protons in whole cells of amorphous oxides, from film to film", "method": "Plane-wave PAW DFT in our DFT code, at the one k-point (¼, ¼, ¼) and at the film's own fixed lattice. r²SCAN found the structures, with the middle of a smooth cutoff at 330 eV in the searches and then at 540 eV. HSE06, DD-PBE0 and HISS are single points at those structures, at 510 eV. DD-PBE0 has 1/ε∞ = 0.274 of exact exchange, by the film's calculated ε∞, and HISS is a double range-separated hybrid. An even number of electrons was relaxed without spin, and then tested for a lower magnetic state in r²SCAN, but not in the hybrids. \"HSE06, relaxed\" has each structure converged again in HSE06. The search alone was at the k-point (½, ½, ½). A site is named by the metals about its O in the perfect film. The proton was relaxed from three starts on every O, and from more on the lower ones, with no anneal of the film. The hydride was relaxed in holes throughout the cell, and again about the lowest. A minimum or a hop wasn't kept if its atoms that move over 0.5 Å are 20 or more, and form a chain across the cell, and so join their own images. A glass can relax for good when it's disturbed. So at low or limiting minima the defect was undone and the film relaxed, and any gain of over 0.05 eV was added back there, and at each minimum that is nearer to that film than to the first. That test can miss a gain, so a low site may still owe some of its depth to one. It can also find a gain that a form hadn't taken, which puts that form too high. H⁻ was also searched at a few single sites of the same cell, at (¼, ¼, ¼) and with its hops. The lowest of those forms count too where, after tests for a chain and for a gain, they lie clearly under the others in r²SCAN or in a hybrid's single point. At −1, H was also searched throughout the cell as a hydroxyl beside two electrons that metals trap, mostly by drawing two metals together as the O between them made way, or by making room for a lone pair on any Sn, Sb or Ge. That search was at (¼, ¼, ¼), and passed over any form whose undoing left the glass itself lower. Each such form has its own correction for images. It had no hops, so how fast it arises is unknown. The table's energies are r²SCAN single points at 540 eV on the search's structures. An O's lowest minimum may also be one that the search for hops came upon, and the low sites were searched hardest. The cell's lowest were relaxed again at 540 eV. A formation energy has the Fermi level at the same method's conduction edge, with the atoms at rest, counts O from ½O₂ and H from ½H₂, and has Kumagai and Oba's correction for a charge's images, as the mean over the cell's converged structures at that charge. The level is the Fermi level at which the lowest forms that were found at the two charges tie, wherever they lie in the cell. It's counted from that edge, so one in the gap is negative. Lengths, charges and harmonic wavenumbers are r²SCAN's. A metal counts as bonded to O and to H within 2.65 and 2.45 Å for In and 2.15 and 1.95 Å for Si. A bond to O is broken or made if it passes that by 0.15 Å on both sides.", "film's_making": "The film is modelled by 6 cubic and periodic cells of 155 atoms, with no surface and no hydrogen of their own. They're fully oxidised (In at +3, Si at +4), so no cation dopes them, and they have no carriers. A learned potential cooled each from a melt, at 30 K/ps from 1,900 to 700 K, at no pressure. Its cations began mixed at random, and cells so small can't show whether they would separate. r²SCAN relaxed the cells to zero pressure, though a cube keeps a shear stress, mostly of 1 to 2 GPa, and aged them: it put a vacancy (neutral, and +2) or a proton at each O, or a hydride beside each metal atom, relaxed, undid that and relaxed again, and kept forms that were over 0.04 eV lower with no O–O or metal–metal bond. A wider search can still find lower ones. A sputtered or ALD film isn't made so, and its structure may differ.", "known_errors": "The following tests are of the same methods in amorphous In–Ga–Zn oxides, and not in this film. In six cells of different compositions, r²SCAN's search for the proton went on with more starts at every O and about 70% more hops, which lowered the lowest site in one, by 0.06 eV. An anneal by a learned potential, of 32 ps at up to 900 K, then led to a deeper site in two, by 0.12 and 0.18 eV (9 and 15% of the long-range barrier), or in all six, by up to 0.5, if changes that span the cell count. None of those cells was of lowered density. Some of a site's depth in a hybrid may be a gain of the film's that r²SCAN lacks. The remaining tests were of defects at single sites in such films. Forms in five compositions were relaxed again in cells eight times as large, in r²SCAN at the lower cutoff and with no new search. Some bare vacancies then gave their electrons to the band, and fell by 0.4 to 1.5 eV (30% of r²SCAN's gap or more), so the small cell can hold forms that a film wouldn't. They were all three neutral ones whose filled level lay within 0.3 eV of the conduction edge, three of 13 from there to 0.7, and seven of nine at +1 within 0.6, but none of 13 deeper forms. With electrons kept at the defect, 39 levels moved by 0.05 eV (root mean square; 4% of that gap), and 81 formation energies by 0.06, but 20 others, in which more than five atoms move over 0.5 Å, by 0.18 (15%). At the same structures, 16 r²SCAN levels differed in VASP by 0.04 eV, and 40 formation energies by 0.07 (root mean squares; 3 and 5% of the gap). From each method's conduction edge, 29 levels lay on average 0.57 eV higher in r²SCAN than in the RPA with G₀W₀'s edge, and 0.40 higher in HSE06 (19 and 14% of G₀W₀'s gap). DD-PBE0's and HISS's differed from the RPA's by 2 and 5% of it (root mean squares), though their gaps are 17% wider. Those tests were made before the hydroxyl was searched at −1. With about twice the starts its energy stayed within 0.05 eV at 17 of 24 sites, fell at six, by up to 0.3 eV (about 25% of r²SCAN's gap), and rose at one, by 0.4. A site then also starts from the whole cell's other minima, which lowered about one in eight, by a median of 0.3 eV and up to 1.2. Others may be missed by as much. In cells eight times as large, 20 forms with two electrons trapped beside one H were relaxed again too. Five of the nine whose filled level lay over r²SCAN's conduction edge or within 0.3 eV of it gave them to the band, but none of 11 deeper ones. With their electrons kept, their levels moved by 0.05 eV (root mean square; 3% of r²SCAN's gap). With the hydroxyl, 13 r²SCAN levels differed in VASP by 0.02 eV (2% of the gap), and 11 lay on average 0.57 eV over the RPA's, HSE06's 0.36 over, DD-PBE0's 0.04 under and HISS's 0.06 over (19, 12, 1 and 2% of G₀W₀'s gap). The correction for images puts its whole charge at the H, which by a model of two point charges lowers its level by about 0.02 eV.", "lab_check": "Nothing that this method gives for defects in this film has been checked against measurements. Against six measured amorphous oxides with Sn or Mg, HSE06's gaps were on average 31% too narrow, and HISS's and DD-PBE0's 12 and 15% off (root mean squares). What follows is of the same method in oxides of In, Ga and Zn alone. We found no measured thermodynamic level or formation energy of this defect in an amorphous film, so those and their trends with composition are unchecked. r²SCAN and HSE06 make H a shallow donor in crystalline ZnO, In₂O₃ and β-Ga₂O₃, as H or muonium is observed to be, while DD-PBE0 and HISS put its (+1/−1) level 0.3 eV under β-Ga₂O₃'s conduction edge. In dense amorphous InGaZnO₄ each method makes the lowest H⁺ stabler than the lowest H⁻ up to the conduction edge, in all eight cells, and in HSE06 no neutral atom was stable at any of 58 sites, as measured carriers and muons imply. A hydroxyl beside two trapped electrons, which was searched after that check, is stabler than the cell's lowest H⁺ at the edge in one of them in DD-PBE0 and HISS, and in none in r²SCAN or HSE06. With no bar set, H⁻'s filled level there (at the 50 or so sites where it stood out from the valence band) was on average 27% shallower in HSE06 than a measured state that grows with H but may be OH's, and 3 to 6% deeper in HISS and DD-PBE0. Five of hydrogen's harmonic wavenumbers in crystalline ZnO and In₂O₃ were 5.3% from measured ones in r²SCAN (root mean square, with the stretches' anharmonicity taken out), which just misses our bar of 5%. HSE06's gap of amorphous InGaZnO₄ is 21% under measured ones, and DD-PBE0's and HISS's are 8 to 9% over.", "cell": {"name": "cell 5", "atoms": "In50 Si10 O95", "side_Å": 12.69, "film's_density_g/cm³": 6.14, "defects_per_cm³": "5e+20"}, "table_in_r²SCAN": {"columns": "the O and its metals; and at its lowest minimum, H's distances to that O and to the next in Å, the furthest move of an atom of the film in Å, and the energy. Energies are in eV, over the table's lowest.", "rows": ["60 In2Si 0.982 2.11 1.8 1.64", "63 In3 0.973 2.29 0.5 0.35", "64 In4 0.973 2.02 0.8 0.62", "65 In3Si 1.029 1.51 0.5 1.18", "66 In4 1.034 1.63 0.9 1.00", "67 In2Si 0.996 1.73 0.5 1.19", "68 In4 0.987 1.85 0.8 0.81", "69 In4 0.977 1.71 0.5 0.97", "70 In3 0.983 1.99 1.0 0.55", "71 In3 0.975 1.99 0.6 0.19", "72 In2Si 1.000 1.85 0.4 0.93", "73 In2Si 1.015 1.63 0.4 1.85", "74 In2Si 0.974 2.53 0.2 1.47", "75 InSi 1.032 1.58 0.4 0.71", "76 In3 1.023 1.55 0.6 0.38", "77 In3 1.008 1.69 0.3 0.46", "78 In2Si 0.991 1.95 0.3 0.81", "79 In4 1.003 1.72 0.6 1.09", "80 In4 0.998 1.70 0.6 1.57", "81 In4 1.002 1.72 0.4 1.22", "82 In3 0.999 1.64 0.2 0.38", "83 In4 0.984 1.87 0.9 0.86", "84 In4 1.014 1.58 0.4 0.54", "85 In2Si 1.044 1.48 0.5 0.58", "86 In3 1.011 1.60 0.4 0.48", "87 In2Si 0.990 1.83 0.2 0.79", "88 In2Si 1.048 1.50 0.5 0.93", "89 In4 0.999 1.58 1.1 1.15", "90 In2Si 0.998 1.90 0.5 1.56", "91 In4 0.974 1.93 1.1 0.44", "93 In3 0.969 2.37 0.7 0.78", "94 In4 0.984 2.04 0.7 1.11", "96 In3 0.981 2.18 0.9 0.50", "97 In3 0.988 1.80 0.5 0.54", "98 In4 1.012 1.58 0.6 1.32", "99 In4 0.994 1.73 0.3 0.79", "100 In4 0.979 1.87 0.5 0.68", "102 In4 1.015 1.62 0.5 0.67", "103 In3 1.016 1.59 0.7 0.35", "104 In2Si 1.022 1.62 0.3 0.58", "105 In3 0.990 1.77 0.3 0.96", "106 In3Si 1.036 1.49 0.3 2.16", "107 In3 0.988 1.86 0.8 0.61", "108 InSi 1.015 1.63 0.6 1.27", "109 In2Si 1.028 1.53 0.3 1.18", "110 In4 0.982 1.79 0.6 0.90", "111 In2Si 1.058 1.51 0.3 0.97", "112 In3 0.975 2.11 0.6 0.53", "113 In2Si 1.013 1.68 0.3 1.36", "114 In2Si 0.988 1.93 0.4 0.99", "115 In2Si 0.995 1.72 0.7 1.54", "116 In4 1.001 1.77 0.9 0.76", "117 In3 0.968 2.34 0.3 0.57", "118 In2Si 0.992 1.83 0.6 0.82", "119 In2Si 1.006 1.56 0.6 1.69", "120 In4 1.020 1.55 0.7 1.42", "121 In3 0.992 1.71 0.8 0.99", "122 In2Si 0.985 1.81 0.2 1.38", "123 In2Si 0.967 2.72 0.6 0.85", "124 In2Si 1.017 1.72 0.7 0.99", "125 In3 0.998 1.67 0.4 0.44", "126 In3 0.992 1.69 0.6 0.49", "127 In3 0.975 2.26 0.6 0.81", "129 In2Si 0.996 1.69 0.8 0.87", "130 In2Si 0.971 2.37 1.3 0.97", "131 In4 1.018 1.57 0.7 0.84", "132 In4 0.989 1.73 0.4 1.27", "133 In2Si 0.989 1.82 0.2 0.80", "135 In4 1.006 1.67 0.4 1.21", "136 In4 1.027 1.52 1.1 1.19", "137 In4 0.969 2.37 0.2 1.19", "138 In3 0.978 1.87 0.3 0.30", "139 In3 1.019 1.58 0.3 0.39", "140 In3 0.982 1.97 0.3 0.42", "141 In3 0.982 1.85 0.3 1.05", "142 In4 1.046 1.49 0.8 1.17", "143 In2Si 0.969 2.36 0.2 1.70", "144 In4 0.973 1.77 0.6 1.18", "145 In3 0.976 2.19 0.2 0.37", "147 In4 1.009 1.59 0.6 0.74", "149 In3 1.015 1.59 0.3 0.36", "150 In3 0.973 2.26 0.6 1.14", "151 In3 0.978 1.99 0.2 0.00", "152 In3 1.023 1.57 0.2 0.61", "153 In4 0.986 1.66 0.3 1.03", "154 In3Si 1.021 1.47 0.3 1.66"], "mean_eV": 0.91, "standard_deviation_eV": 0.42, "mean_by_metals_eV": {"In3": "0.54 at 28 sites", "In4": "0.99 at 28 sites", "In2Si": "1.14 at 25 sites", "In3Si": "1.67 at 3 sites"}}, "O_on_which_no_minimum_was_kept": {"In2Si": 8, "Si2": 1}, "cell's_gap_eV": {"r²SCAN": 1.48, "HSE06": 2.53, "DD-PBE0": 3.47, "HISS": 3.5, "HSE06, relaxed": 2.61}, "lowest_at_charge_+1": [{"site": "O 151 (In3)", "its_metals_in_the_perfect_film_(and_how_many_O_each_has)": "In at 2.01 Å (6 O), In at 2.05 Å (6 O), In at 2.11 Å (6 O)", "hydrogen_is": "a hydroxyl", "hydrogen": [{"nearest_O_Å": 0.978, "next_O_Å": 1.99, "between_those_O_Å": 2.88, "nearest_O's_metals": "In at 2.12 Å (6 O), In at 2.19 Å (6 O), In at 2.30 Å (6 O)", "Bader_charge_e": 0.62}], "H's_wavenumbers_cm⁻¹": [3506, 1050, 791], "film's_change": {"furthest_move": "O by 0.24 Å"}, "atoms_within_3.5_Å_xyz": "H 0.00 0.00 0.00; O -0.02 -0.43 -0.88; O -0.57 1.45 1.23; O 1.56 -1.52 0.95; In 0.63 1.22 -2.18; O -2.62 -0.28 -0.16; In 1.62 -1.74 -1.17; In -1.64 -2.06 -0.77; O -1.58 1.60 -1.69; O 1.08 2.69 -0.58; O 2.57 0.49 -1.40; Si 0.09 2.88 0.72; Si -2.64 0.36 -1.66; O -0.72 -2.92 0.98; In -2.64 1.04 1.51; Si 0.71 -2.69 1.77; O -0.08 -3.04 -1.70", "formation_energy_eV": {"r²SCAN": -1.34, "HSE06": -1.17, "DD-PBE0": -0.78, "HISS": -0.8, "HSE06, relaxed": -1.14}}, {"site": "O 71 (In3)", "its_metals_in_the_perfect_film_(and_how_many_O_each_has)": "In at 2.05 Å (5 O), In at 2.09 Å (5 O), In at 2.09 Å (6 O)", "hydrogen_is": "a hydroxyl", "hydrogen": [{"nearest_O_Å": 0.975, "next_O_Å": 1.99, "between_those_O_Å": 2.8, "nearest_O's_metals": "In at 2.24 Å (5 O), In at 2.32 Å (6 O), In at 2.33 Å (6 O)", "Bader_charge_e": 0.61}], "H's_wavenumbers_cm⁻¹": [3570, 926, 791], "film's_change": {"furthest_move": "In by 0.61 Å", "move_over_0.5_Å": "2 In and 1 O", "bonds_broken": "2 In–O", "bonds_made": "3 In–O"}, "atoms_within_3.5_Å_xyz": "H 0.00 0.00 0.00; O 0.30 -0.69 0.62; O -1.59 1.15 -0.31; O 1.76 1.00 -1.36; In 2.18 -1.60 -0.20; In -1.21 -2.43 0.32; O -0.17 -0.11 -2.86; In 1.13 0.08 2.66; In -1.98 1.08 1.86; O -2.55 -0.92 1.10; O 0.55 -2.88 -0.97; O 1.81 1.92 1.76; Si -1.67 2.51 -1.22; Si 1.17 0.81 -2.92; In 1.59 2.91 -0.27; O -2.23 -2.01 -1.47; In -3.23 -0.25 -0.84; O 3.01 -0.52 1.55", "formation_energy_eV": {"r²SCAN": -1.15, "HSE06": -0.95, "DD-PBE0": -0.57, "HISS": -0.62, "HSE06, relaxed": -0.92}}], "lowest_H⁻_at_charge_−1,_from_162_starts": [{"hydrogen_is": "H on metal", "hydrogen": [{"nearest_O_Å": 2.539, "its_metals": "In at 1.85 Å (4 O), In at 1.88 Å (4 O)", "Bader_charge_e": -0.43}], "H's_wavenumbers_cm⁻¹": [1602, 883, 668], "film's_change": {"furthest_move": "O by 1.29 Å", "move_over_0.5_Å": "5 O and 3 In", "bonds_broken": "7 In–O", "bonds_made": "7 In–O"}, "atoms_within_3.5_Å_xyz": "H 0.00 0.00 0.00; In -1.03 1.50 0.31; In 1.71 -0.32 -0.70; O -1.09 1.21 -1.95; O 1.83 -1.87 0.81; O -2.30 -1.34 -0.82; O 2.25 1.65 -0.09; O -0.70 -2.66 0.64; O 0.03 2.04 2.01; O 1.10 -1.81 -2.02; O -2.35 0.57 1.73; In -2.33 -1.46 1.30; In -0.80 -2.59 -1.54; Si 0.79 -3.09 1.09", "formation_energy_eV": {"r²SCAN": 1.23, "HSE06": 1.27, "DD-PBE0": 0.89, "HISS": 0.99, "HSE06, relaxed": 1.19}}, {"hydrogen_is": "H on metal", "hydrogen": [{"nearest_O_Å": 2.686, "its_metals": "In at 1.81 Å (5 O), In at 1.94 Å (5 O)", "Bader_charge_e": -0.45}], "H's_wavenumbers_cm⁻¹": [1641, 963, 625], "film's_change": {"furthest_move": "O by 1.83 Å", "move_over_0.5_Å": "4 O and 1 Si", "bonds_broken": "2 In–O", "bonds_made": "4 In–O"}, "atoms_within_3.5_Å_xyz": "H 0.00 0.00 0.00; In -1.65 0.71 -0.22; In 0.80 -1.46 -0.98; O -0.93 -2.52 -0.14; O 2.64 -0.03 -0.60; O 1.31 2.16 -1.03; O 1.69 -1.97 0.91; O 1.24 1.59 1.95; O -2.38 -0.71 1.41; In 2.46 -0.03 1.53; O -1.30 2.46 0.83; O -2.24 -0.90 -1.73; O 0.58 -0.72 -2.89; Si -1.81 -2.22 1.17; O -1.50 1.93 -2.00; Si 2.63 1.32 -1.48; In 0.69 3.24 0.80", "formation_energy_eV": {"r²SCAN": 1.26, "HSE06": 1.21, "DD-PBE0": 0.8, "HISS": 0.81, "HSE06, relaxed": 1.17}, "notes": ["It came from the search at a single site, whose runs are in that one's record."]}, {"hydrogen_is": "H on metal", "hydrogen": [{"nearest_O_Å": 2.622, "its_metals": "In at 1.77 Å (4 O)", "Bader_charge_e": -0.42}], "H's_wavenumbers_cm⁻¹": [1611, 747, 642], "film's_change": {"furthest_move": "O by 0.97 Å", "move_over_0.5_Å": "1 O", "bonds_broken": "1 In–O", "bonds_made": "1 In–O"}, "atoms_within_3.5_Å_xyz": "H 0.00 0.00 0.00; In -0.08 -0.92 -1.51; In -0.56 -1.02 2.21; O 1.15 -1.91 1.39; O 2.09 -0.74 -1.46; O -2.34 -0.28 1.23; In 2.56 -0.54 0.68; O -0.40 1.21 2.40; O -1.01 2.50 -0.38; O -1.68 -2.19 -0.76; O 2.09 1.37 1.44; O -1.78 0.15 -2.34; In -2.25 1.87 1.30; Si 0.94 2.14 2.30; O 1.59 1.77 -2.25; In -3.17 -0.67 -0.76; In 0.88 3.20 -0.85; Si 2.75 0.67 -2.00", "formation_energy_eV": {"r²SCAN": 1.32, "HSE06": 1.23, "DD-PBE0": 0.84, "HISS": 0.93, "HSE06, relaxed": 1.19}}], "level_(+1/−1)_with_H⁻_alone_at_−1,_from_the_conduction_edge_eV": {"r²SCAN": 1.28, "HSE06": 1.19, "DD-PBE0": 0.79, "HISS": 0.8, "HSE06, relaxed": 1.15}, "methods_agree_on_its_sign": true, "lowest_hydroxyls_beside_two_trapped_electrons_at_charge_−1,_from_247_starts": [{"hydrogen_is": "a hydroxyl", "hydrogen": [{"nearest_O_Å": 0.97, "next_O_Å": 2.58, "between_those_O_Å": 2.7, "nearest_O's_metals": "In at 2.29 Å (4 O), In at 2.36 Å (6 O), In at 2.40 Å (6 O)", "Bader_charge_e": 0.57}], "trapped_electrons": {"of_the_highest_filled_level": "In with 4 O has 22% (and gains 0.61 e), In with 4 O has 16% (and gains 0.43 e)", "closest_of_those_metals": "In–In at 2.77 Å, against 3.23 in the perfect film"}, "H's_wavenumbers_cm⁻¹": [3700, 873, 611], "film's_change": {"furthest_move": "O by 1.34 Å", "move_over_0.5_Å": "4 O and 1 In", "bonds_broken": "3 In–O", "bonds_made": "3 In–O"}, "atoms_within_3.5_Å_xyz": "H 0.00 0.00 0.00; O 0.40 -0.87 -0.18; O 2.19 0.57 1.25; In 2.64 -0.23 -0.57; In -0.87 -2.21 1.35; O -1.99 -0.30 -1.85; O -1.84 2.02 0.45; In -0.55 -1.79 -2.04; O -2.35 -0.56 1.54; O 0.69 2.89 0.29; Si -0.82 3.06 -0.32; O -1.86 -2.63 -0.51; O 0.01 1.02 3.11; In -1.90 1.35 2.47; In 2.08 -1.05 2.60", "formation_energy_eV": {"r²SCAN": 0.1, "HSE06": -0.03, "DD-PBE0": -0.42, "HISS": -0.32, "HSE06, relaxed": -0.08}}, {"hydrogen_is": "a hydroxyl", "hydrogen": [{"nearest_O_Å": 1.029, "next_O_Å": 1.52, "between_those_O_Å": 2.54, "nearest_O's_metals": "In at 2.16 Å (6 O), In at 2.23 Å (5 O), In at 2.25 Å (6 O)", "Bader_charge_e": 0.63}], "trapped_electrons": {"of_the_highest_filled_level": "In with 4 O has 23% (and gains 0.69 e), In with 5 O has 12% (and gains 0.32 e)", "closest_of_those_metals": "In–In at 2.90 Å, against 3.35 in the perfect film"}, "H's_wavenumbers_cm⁻¹": [2498, 1248, 1148], "film's_change": {"furthest_move": "O by 1.66 Å", "move_over_0.5_Å": "2 O", "bonds_broken": "1 In–O", "bonds_made": "1 In–O"}, "atoms_within_3.5_Å_xyz": "H 0.00 0.00 0.00; O -0.01 0.81 -0.64; O -0.24 -1.26 0.82; In 1.25 0.12 -2.26; In -2.20 1.07 -0.94; O -1.96 1.24 1.26; O 0.73 -1.87 -1.87; In -1.45 -0.56 2.38; In 1.33 2.54 -0.13; In -0.83 -2.69 -0.68; O -2.48 -1.19 -1.05; O 2.65 0.99 -0.85; In 1.35 -2.28 1.85; Si -1.21 2.44 2.06; O 0.51 -0.88 3.30; O 2.12 2.04 1.82; O 3.01 -1.59 0.65", "formation_energy_eV": {"r²SCAN": 0.12, "HSE06": 0.05, "DD-PBE0": -0.31, "HISS": -0.06, "HSE06, relaxed": 0.0}, "notes": ["Here, in r²SCAN, the highest filled level lies over the conduction edge or within 0.3 eV of it, so in a larger cell the band may take its electrons."]}], "that_level_with_the_lower_of_H⁻_and_a_hydroxyl_beside_two_trapped_electrons_eV": {"r²SCAN": 0.72, "HSE06": 0.57, "DD-PBE0": 0.18, "HISS": 0.24, "HSE06, relaxed": 0.53}, "methods_agree_on_that_one's_sign": true, "notes": ["The defect was undone at 45 minima of charge +1, and the film gained under 0.05 eV at each."], "run_times": ["rough r²SCAN relaxations of a search, in our DFT code, 143 runs (155 to 156 atoms): 44 to 2,274 s each on 4 vCPUs (AMD EPYC, AMD EPYC 9755, Intel Xeon).", "r²SCAN single points at the search's sites, with the search for lower states, in our DFT code, 3 runs (156 atoms): 51 to 122 s each on one H100.", "r²SCAN single points at the search's sites, with the search for lower states, in our DFT code (156 atoms): 5,685 s on 8 vCPUs (Intel Xeon).", "r²SCAN relaxation and single point, in our DFT code, 8 runs (155 to 156 atoms): 135 to 636 s each on 8 vCPUs (AMD EPYC, Intel Xeon).", "single points in HSE06, DD-PBE0, HISS, with the search for lower states, in our DFT code, 19 runs (155 to 156 atoms): 35 to 65 s each on one H100.", "HSE06 relaxation and single point, in our DFT code, 8 runs (155 to 156 atoms): 20 to 23 s each on one H100.", "single points in r²SCAN, HSE06, DD-PBE0, HISS, with the search for lower states, in our DFT code (155 atoms): 107 s on one H100.", "single points in HSE06, with the search for lower states, in our DFT code (155 atoms): 32 s on one H100.", "the whole cell's rough r²SCAN force constants, by finite differences, in our DFT code, 6 runs (156 atoms): 1,440 to 5,689 s each on 16 vCPUs (AMD EPYC, Intel Xeon).", "r²SCAN saddle search and single point, in our DFT code, 11 runs (156 atoms): 176 to 412 s each on 8 vCPUs (AMD EPYC, AMD EPYC 9755, Intel Xeon).", "HSE06 saddle search and single point, in our DFT code, 11 runs (156 atoms): 26 to 39 s each on one H100.", "the whole cell's rough r²SCAN force constants, by finite differences, in our DFT code, 8 runs (156 atoms): 101 to 114 s each on one H100.", "the molecule H₂ in each method, in our DFT code (2 atoms): 158 s on 8 vCPUs (AMD EPYC).", "r²SCAN force constants by finite differences, in our DFT code, 7 runs (156 atoms): 140 to 983 s each on 8 vCPUs (AMD EPYC, AMD EPYC 9755, Intel Xeon)."]}